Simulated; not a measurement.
{"formula": "LaMg4Ru", "space_group": "Pmma", "property": "orbital make-up of the electronic states", "method": {"name": "r²SCAN, with Löwdin's projections of the states", "program": "our DFT code", "known_error": "In our tests on 61 crystals, our DFT code and VASP agreed within 0.05 eV on a centre and 1 point on a share nine times in ten, but another choice of orbitals often changes a share by 10 to 60% of itself, and typically moves a centre by 0.1 eV, or by 0.3 for an early metal's d and 0.7 for a metal's p."}, "notes": ["Our DFT code projects the states on free atoms' orbitals, made orthogonal by Löwdin's method, and our own script averages over energy, so counts and shares are approximate.", "A shell's centre is the mean energy of the middle 80% of its filled states, over all its element's atoms, and its marks are the means around their 10% and 90% points. Its count includes its share of the bonds, so a formally empty shell has one too.", "Energies are from the Fermi level, and states are counted down to −12 eV, or −17 for La 5d. A shell may have gaps between its marks, so its centre is a mean and needn't be a level. Weight in a distant band can pull a mark far out, and the centre too.", "Densities of states are of both spins, and are converged to about 5%, except beside narrow peaks and in dips. Those at the Fermi level are averaged over about 0.1 eV, so beside a steep edge they take in its tail.", "The d shell of La is wide enough to take in part of the neighbours' states, so its weight in the filled states and at the Fermi level can be too high.", "The f shell of La is empty in the free atom, so its count is mixed in from other states, and its weight in the filled states and at the Fermi level depends much on the projection."], "caution": "Some of these results are doubtful; see the notes after them.", "values": {"filled_shells": {"La 5d": {"electrons_per_atom": 2.7, "centre_eV": -1.8, "lower_mark_eV": -3.3, "upper_mark_eV": -0.3}, "La 4f": {"electrons_per_atom": 0.3, "centre_eV": -1.64, "lower_mark_eV": -2.7, "upper_mark_eV": -0.2}, "Ru 4d": {"electrons_per_atom": 7.9, "centre_eV": -2.0, "lower_mark_eV": -3.0, "upper_mark_eV": -0.9}}, "states_at_the_fermi_level_per_eV_per_atom": 0.6, "mean_states_per_eV_per_atom_in_ranges_from_the_fermi_level": {"−1.5 to 0 eV": 0.63, "−0.3 to 0 eV": 0.64, "0 to 0.3 eV": 0.49, "0 to 1.5 eV": 0.52}, "shares_at_the_fermi_level_percent": {"La 5d": 27, "Ru 4d": 18, "La 4f": 3, "the rest": 52}, "states_at_the_fermi_level_per_eV_per_atom_of_its_element": {"La 5d": 0.97, "La 4f": 0.11, "Ru 4d": 0.65}}, "structure": {"cell": {"a": 8.477, "b": 4.526, "c": 7.33}, "sites": [["La", "2e", 0.25, 0, 0.4353], ["Mg", "2a", 0, 0, 0], ["Mg", "2f", 0.25, 0.5, 0.0355], ["Mg", "4j", 0.0588, 0.5, 0.7072], ["Ru", "2e", 0.25, 0, 0.7601]], "relaxed_in": "r²SCAN", "starting_structure": "a calculated one from the Alexandria database"}, "ground_state": {"method": "r²SCAN", "program": "our DFT code", "energy_above_hull_meV_per_atom": 2, "magnetic_order": "none"}, "notes_on_the_results": {"notes": ["Within 1.5 eV of the Fermi level the density of states, per eV and atom and averaged over about 0.1 eV, is highest (0.88) at −1.10 eV. It stays above half of that from −2.93 to −0.88 eV, which reaches beyond those 1.5 eV. Within 1.5 eV of the Fermi level it is lowest (0.36) at the upper end of that range.", "The rest of the states lies in shells that aren't named, such as most elements' outer s, or in no orbital, as between the atoms. At the Fermi level it is so large that the named shells are a poor description. Most metals' empty p shells aren't projected on, so their neighbours' counts and shares take in part of that weight."]}, "run_times": {"this_property": ["Our DFT code, r²SCAN single point with density of states (12 atoms, 200 k-points, 1,080-point k-mesh for the density of states): 32 s on 16 vCPUs (AMD EPYC)."]}}